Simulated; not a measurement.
{"formula": "TiV2Sb", "space_group": "P4_2/mmc", "property": "magnetic ground state among collinear orders", "method": {"name": "r²SCAN", "program": "dft", "known_error": "On metals of V to Ni other than oxides and halides in our tests, it told rightly whether a magnet has a net moment or is an antiferromagnet in 82 of 96, made strong magnets' net moments 14% too large on average, and gave moments to 13 of 22 that have no magnetic order. Its competing phases and elements may have used any of our builds. Put on one zero, their energies agreed within 0.13 meV per atom in nine of ten, but about one magnetic run in fifty ended in another state."}, "notes": ["The moments are spins alone, and a site's is that within a sphere whose radius is about 0.4 of its atom's shortest bond.", "The values with spin–orbit coupling rest on a further run, with no atom moved and the spins started along c. All the others leave it out.", "Plain r²SCAN's moments in the antiferromagnetic metals that we tested were about right where the measured ones are large, but 1 to 2 μB too high where those are about 2 μB or less. Plain r²SCAN also gives moments, small or large, to many metals that have no magnetic order."], "caution": "Some of these results are doubtful; see the notes after them.", "structure": {"cell": {"a": 5.032, "c": 5.092}, "sites": [["Ti", "2e", 0, 0, 0.25], ["V", "4k", 0.2445, 0.5, 0.5], ["Sb", "2c", 0, 0.5, 0]], "relaxed_in": "r²SCAN", "starting_structure": "a calculated one from the Open Quantum Materials Database"}, "values": {"magnetic_order": "antiferromagnetic", "kind_of_order_is_decided_in_this_method": true, "net_moment_μB_per_formula_unit": 0.0, "site_moments_μB": {"V": [1.34, -1.34]}, "with_spin_orbit": {"sizes_of_spin_moments_μB": {"V": 1.34}}, "without_it_on_the_same_k_points": {"sizes_of_spin_moments_μB": {"V": 1.34}}, "list_of_orders": [{"order": "the ground state's order (spins opposed in all of the V–V pairs at 2.46 Å, all at 2.57 Å, half at 3.13 Å and all at 5.09 Å)", "energy_meV_per_magnetic_atom": -52}, {"order": "spins opposed in all of the V–V pairs at 2.46 Å, all at 2.57 Å, half at 3.13 Å and none at 5.09 Å", "energy_meV_per_magnetic_atom": -24}, {"order": "spins opposed in all of the V–V pairs at 2.46 Å, none at 2.57 Å, all at 3.13 Å and none at 5.09 Å (0.5 μB on V)", "energy_meV_per_magnetic_atom": -3.5}, {"order": "spins opposed in none of the V–V pairs at 2.46 Å, none at 2.57 Å, all at 3.13 Å and none at 5.09 Å (0.4 μB on V)", "energy_meV_per_magnetic_atom": -1.7}, {"order": "no moments", "energy_meV_per_magnetic_atom": 0}]}, "ground_state": {"method": "r²SCAN", "program": "dft", "energy_above_hull_meV_per_atom": 39}, "notes_on_the_results": {"notes": ["By their coarse meshes of k-points, the list's energies can be several meV off.", "Spins are opposed in all of the V–V pairs at 2.46 Å and in all at 2.57 Å.", "This is the lowest state found from 20 collinear starts. The list's distances and energies, per V, are from rougher runs with fewer k-points, on one structure close to the final one. With the two compared states relaxed and with the full k-points, this state lies 40 meV per V below the state without moments."]}}